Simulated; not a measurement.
{"material": "amorphous Zr₅₈Hf₃₀La₁₂ oxynitride with 27% N", "family": "amorphous high-κ oxides", "design": {"base": "Zr", "second": "Hf", "second_percent": 30, "third": "La", "third_percent": 12, "fourth": null, "fourth_percent": 0, "nitrogen": 27}, "nominal_atomic_percent": {"Hf": 11.07, "La": 4.43, "N": 17.03, "O": 46.06, "Zr": 21.41}, "method": "The learned potential PET-MAD-S 1.6 cooled 6 melts of about 101 atoms (starting temperature 4200 to 4500 K) at 93 to 290 K/ps, with its pressure corrected to DFT's, to 45% of their starting temperature, and then to 300 K in a few ps. r²SCAN+rVV10 then relaxed each glass's atoms and volume at 0 K. Springs kept the hot anions from pairing. So fast a quench leaves more disorder than a real glass has, and the composition may really crystallise or unmix. VASP then calculated the cells in r²SCAN+rVV10 at one k-point, without spin. A cell counts as relaxed if no force is over 0.15 eV/Å. A learned potential proposes how the ions follow a strain or a field, and directions in which it slides are pinned. That can leave one cell's modulus a fifth too high. The moduli are Voigt's averages, an upper bound. Neighbours are counted within 1.32 times the cation's usual distance to its three nearest anions, and their means are over the cations. The mean bond length averages each kind of bond's median. The formation energy is from the elements' crystals and molecules, whose runs had their own cutoff and k-meshes, with no correction. The electrons' responses are plain r²SCAN's. The spectrum is of independent electrons on a finer mesh, with the empty bands raised by HSE06's shift. Tauc's line is fitted where α is 30,000 to 200,000 per cm, and no gap is given where it ends well below the cells' lowest transitions. The index is at 633 nm, from ε∞ in a finite field, with that spectrum's dispersion.", "check_against_measurements": {"summary": "Against measurements on dense films and bulk glasses of oxides and oxynitrides, this method's mean error, and its root-mean-square error in a change, were: density 1% low and 5% (45 cases); Young's modulus 18% low and 21% (29 cases); index 1% high and 3% (34 cases); dielectric constant κ 3% low and 37% (76 cases); Tauc gap 13% low and 23% (31 cases, and 1 with no value). Over amorphous materials of all sorts, they were 1% high and 2% for 50 bond lengths, and 1% high and 13% for 53 coordination numbers. No formation energy or thermal conductivity was compared.", "properties": {"density": {"bar": "met", "least_change_taken_as_resolved": "12%"}, "Young's modulus": {"bar": "missed, with an error in a change of 21% (23% among films), against a bar of 11% and 64% for predicting no change", "least_change_taken_as_resolved": "26%"}, "refractive index": {"bar": "missed, with an error in a change of 4.1% among films, against a bar of 3.5% and 19% for predicting no change", "least_change_taken_as_resolved": "7%"}, "dielectric constant κ": {"bar": "missed, with an error in a change of 37% (45% among films), against a bar of 15% and 90% for predicting no change", "least_change_taken_as_resolved": "57%"}, "Tauc gap": {"bar": "missed, with an error in a change of 23%, against a bar of 9% and 39% for predicting no change", "least_change_taken_as_resolved": "26%"}, "mean bond length": {"bar": "missed, with an error in a change of 2.7% among films, against a bar of 2% and 22% for predicting no change", "least_change_taken_as_resolved": "4%"}, "mean coordination number": {"bar": "missed, with an error in a change of 13% (15% among films), against a bar of 10% and 69% for predicting no change", "least_change_taken_as_resolved": "17%"}}}, "known_limit": "In the comparison with measurements, five of nine films with much La or Zr had a calculated κ of 1.6 to 1.8 times the measured one, though two of LaLuO₃ had a third too little. So a rise in κ that comes from adding either may not be real.", "density_g_per_cm3": {"mean": 6.845, "standard_error": 0.073, "cells": 6}, "youngs_modulus_gpa": {"mean": 138.533, "standard_error": 4.544, "cells": 6}, "refractive_index": {"mean": 2.365, "standard_error": 0.018, "cells": 4}, "static_dielectric_constant": {"mean": 24.966, "standard_error": 1.054, "cells": 4}, "tauc_gap_ev": {"mean": 3.455, "standard_error": 0.146, "cells": 4}, "mean_coordination": {"mean": 6.219, "standard_error": 0.066, "cells": 6}, "mean_bond_length_angstrom": {"mean": 2.198, "standard_error": 0.006, "cells": 6}, "formation_energy_ev_per_atom": {"mean": -3.106, "standard_error": 0.01, "cells": 6}, "reuss_lower_bound_on_youngs_modulus_gpa": 128.256, "neighbours": {"Hf": {"N": {"number": 1.806, "median_distance_angstrom": 2.16}, "O": {"number": 4.254, "median_distance_angstrom": 2.11}}, "La": {"N": {"number": 1.704, "median_distance_angstrom": 2.565}, "O": {"number": 5.667, "median_distance_angstrom": 2.522}}, "N": {"Hf": {"number": 1.175, "median_distance_angstrom": 2.16}, "La": {"number": 0.447, "median_distance_angstrom": 2.565}, "Zr": {"number": 2.398, "median_distance_angstrom": 2.163}}, "O": {"Hf": {"number": 1.018, "median_distance_angstrom": 2.11}, "La": {"number": 0.546, "median_distance_angstrom": 2.522}, "Zr": {"number": 1.932, "median_distance_angstrom": 2.145}}, "Zr": {"N": {"number": 1.9, "median_distance_angstrom": 2.163}, "O": {"number": 4.162, "median_distance_angstrom": 2.145}}}, "spectrum": {"note": "Near and below the gap it includes the defect states that so fast a quench leaves.", "photon_energy_ev": [2.5, 3.0, 3.5, 4.0, 4.5, 5.0, 5.5, 6.0, 6.5], "epsilon_2": [0.0, 0.0, 0.067, 0.52, 1.623, 2.864, 4.124, 4.859, 5.489]}, "notes_on_the_results": {"remarks": ["1 of the 6 melts showed Bragg peaks at first, and ended amorphous only when cooled again, faster.", "HSE06's highest filled and lowest empty levels at Γ, which may be a defect's, lie 3.75, 3.34, 3.39, 3.71 eV apart in the cells. It puts the six levels on each side of the gap 0.86 eV further apart, on average, than r²SCAN does.", "Tauc's line is fitted to the cells' mean r²SCAN spectrum of independent electrons, raised by that much, where α is 30,000 to 200,000 cm⁻¹. α first reaches 10,000 cm⁻¹ at 3.70 eV and 100,000 cm⁻¹ at 4.40 eV.", "The cells' own indices are 2.332, 2.410, 2.379, 2.337, and those cells' mean density is 6.877 g/cm³."]}, "run_times": ["melt and quench on the learned potential PET-MAD-S 1.6 (with VASP's single points, to correct its pressure), 6 runs (98 to 103 atoms): 6,703 to 8,999 s each on 4 vCPUs (AMD EPYC).", "r²SCAN+rVV10 relaxation in VASP, 6 runs (98 to 103 atoms): 586 to 2,304 s each on 16 vCPUs (AMD EPYC, Intel Xeon).", "r²SCAN response to a field in VASP, 4 runs (100 to 103 atoms): 1,865 to 3,655 s each on 16 vCPUs (AMD EPYC).", "r²SCAN+rVV10 force constants in VASP, 4 runs (100 to 103 atoms): 619 to 1,743 s each on 16 vCPUs (AMD EPYC).", "r²SCAN+rVV10 elastic constants in VASP, 6 runs (98 to 103 atoms): 956 to 1,695 s each on 16 vCPUs (AMD EPYC, Intel Xeon).", "HSE06 levels in VASP, 4 runs (100 to 103 atoms): 235 to 363 s each on 16 vCPUs (AMD EPYC, Intel Xeon).", "r²SCAN optical spectrum in VASP, 4 runs (100 to 103 atoms): 537 to 1,299 s each on 16 vCPUs (AMD EPYC)."]}